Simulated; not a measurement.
{"formula": "Na6Cl5F", "space_group": "C2/m", "property": "spin–orbit splittings at the band edges", "method": {"name": "r²SCAN with spin–orbit coupling", "program": "dft", "known_error": "In our tests on 11 semiconductors with no atom heavier than tellurium, r²SCAN's split-off energies were typically 5% under the measured ones (in Carrier and Wei, arXiv:cond-mat/0403409), while its gaps are usually too narrow, and its spin splittings have had only one test against measurement (Sakano et al., arXiv:1205.3005)."}, "notes": ["The bands, and so the gap, were made self-consistent with spin–orbit coupling, with no atom moved.", "The crystal has an inversion, which with time reversal keeps every level twofold, so no band's spins are split.", "The remaining notes are on the crystal's structure and ground state.", "The gap of a halide in r²SCAN is typically 25 to 35% too narrow, by our tests."], "values": {"r²SCAN_gap_without_the_coupling_eV": 5.69, "r²SCAN_gap_with_the_coupling_eV": 5.66, "valence_top_at": "Γ", "conduction_bottom_at": "Γ", "valence_split_off_energy_eV": 0.1, "valence_spin_splitting_meV": 0, "valence_spin_splitting_coefficient_α_eV_Å": 0, "conduction_spin_splitting_meV": 0, "conduction_spin_splitting_coefficient_α_eV_Å": 0}, "structure": {"cell": {"a": 6.701, "b": 11.607, "c": 6.678, "beta": 109.54}, "sites": [["Na", "4i", 0.2735, 0, 0.7312], ["Na", "8j", 0.2337, 0.3458, 0.7375], ["Cl", "2a", 0, 0, 0], ["Cl", "4g", 0, 0.3322, 0], ["Cl", "4h", 0, 0.167, 0.5], ["F", "2d", 0, 0.5, 0.5]], "relaxed_in": "r²SCAN", "starting_structure": "a calculated one from the Alexandria database"}, "ground_state": {"method": "r²SCAN", "program": "dft", "energy_above_hull_meV_per_atom": 43, "magnetic_order": "none"}, "notes_on_the_results": {"notes": ["Without the coupling, the valence edge at Γ has three levels within 104 meV. With it, the second pair of levels there lies 58 meV lower than the first, and the third 162 meV lower. That fits one threefold level which the crystal field has split, with a split-off energy of 104 meV, though the levels' orbitals weren't examined.", "Without the coupling, the conduction edge isn't a threefold level that lies clear of the other bands, so it gets no split-off energy."]}, "run_times": {"this_property": ["r²SCAN+SOC single point with band energies (12 atoms, 36 k-points, with a search for the band edges over many further k-points): 9 s on 16 vCPUs (Intel Xeon)."]}}